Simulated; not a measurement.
{"subject": "2H-MoS₂ with Cl on 1% of the S sites (3.7×10²⁰ cm⁻³)", "series": ["Dopants on 1% of the S sites of 2H-MoS₂ (3.7×10²⁰ cm⁻³)", "Cl on S in 2H-MoS₂"], "host": {"name": "2H-MoS₂", "space_group": "P6_3/mmc", "conventional_vectors_ang": {"a": [3.173, 0.0, 0.0], "b": [-1.587, 2.748, 0.0], "c": [0.0, 0.0, 12.436]}, "about": "Its lattice was relaxed beforehand in our DFT code, with r²SCAN+rVV10. It's the bulk layered crystal, and not a monolayer. Where the cell has several layers, only one holds a dopant.", "conduction_edge_at": "0.53 of the way from Γ to K", "valence_edge_at": "Γ"}, "cell": {"about": "One neutral dopant in a periodic cell with the undoped lattice, so the dopants form an ordered array, all of them substitutional, with no pairs, clusters or compensating defects. It doesn't show whether so much can be dissolved, or how much of it would be active in a real sample. In particular, one neutral dopant can't form a negative DX centre by taking another's electron.", "formula": "Mo50S99Cl", "nearest_dopants_apart_ang": 12.4, "vectors_ang": [[0.0, 0.0, -12.436], [7.933, -13.74, 0.0], [-7.933, -13.74, 0.0]]}, "structure": {"method": "r²SCAN+rVV10 in VASP 6.6.1 (our patched build), on a k-mesh of 3×3×3, through Γ, with our own optimiser. PBEsol first relaxed 6 starts with no symmetry in a cell of 72 atoms: the dopant on its site, with its neighbours moved out or in, with a bond broken in either of two ways, and shaken. r²SCAN+rVV10 then relaxed the lowest few there, each with the symmetry that it nearly had, and the best once more with no symmetry and a bond stretched. The lowest, and up to three others that might be lower at this concentration, were then relaxed in this cell. A form with less symmetry is taken only if it's lower by about 0.03 eV. In r²SCAN+rVV10, a dopant whose valence differs from the replaced atom's began with a moment, and unless one is given lost it, or was lower without it. A hybrid's own relaxation, which wasn't run, might trap a carrier that this leaves free.", "site": "S site, beside 3 Mo", "point_group": "m", "keeps_the_site's_symmetry": false, "dopant's_move_ang": 0.23, "bonds_ang": ["Mo 2.486", "Mo 2.486", "Mo 2.730"], "moment_bohr_magnetons": 1.0, "the_replaced_atom's_bonds_ang": ["Mo 2.405", "Mo 2.405", "Mo 2.405"], "atoms_near_the_dopant_ang": ["Cl 0.000 0.000 0.000", "Mo 0.099 1.792 1.721", "Mo -1.502 -0.982 1.721", "Mo 1.753 -1.012 1.831", "S -1.494 2.708 0.183", "S -3.092 -0.060 0.183", "S -1.482 -2.826 0.186", "S 1.706 2.696 0.186", "S 0.110 -0.063 3.257", "S 1.703 -2.800 0.214", "S 3.276 -0.075 0.214", "S -1.481 -0.980 -2.917", "S 0.108 1.772 -2.917", "S 1.694 -0.978 -2.914", "Mo -3.060 1.767 1.747", "Mo 0.106 -3.724 1.753", "Mo 3.278 1.770 1.753"], "other_forms": [{"energy_over_it_eV": 0.06, "site": "S site, beside 3 Mo", "point_group": "3m", "keeps_the_site's_symmetry": true, "dopant's_move_ang": 0.13, "bonds_ang": ["Mo 2.521", "Mo 2.521", "Mo 2.521"], "moment_bohr_magnetons": 0.94}], "notes": ["Another site or form lies close, and the other methods might prefer it."]}, "lattice_strain": {"method": "r²SCAN+rVV10 in VASP 6.6.1 (our patched build): the doped cell's stress, less the undoped cell's and corrected for the plane waves' cutoff and the forces left on its atoms, over the host's stiffness. This is the strain that would free the cell, to first order, averaged over the dopant's orientations. It includes the free carriers' own effect. The bands below are at the undoped lattice, and the gap's further change is the undoped host's under this strain, in r²SCAN+rVV10.", "known_error": "Against measured lattices, for 17 dopants in Si, Ge, diamond, GaAs, GaSb and two oxides, the median error in the strain over the dopants' density was 0.25 Å³, or 9%, with every sign right, which passed our check. In those oxides, Nb's in SrTiO₃ was 1% too large, and Sn's in In₂O₃ 37% too small. It has no layered host.", "mean_linear_strain_percent": 0.038, "by_axis_percent": {"across c": 0.035, "along c": 0.043}, "linear_strain_over_the_dopants'_density_ang3": 1.03, "gap's_further_change_eV": 0.002}, "bands": {"method": "Each method is a self-consistent run in VASP 6.6.1 (our patched build) on the structure above, with a Gaussian smearing of 0.08 eV and no spin–orbit coupling. Our own script unfolds its orbitals by projecting them on the host's Bloch states. A doped cell's band edge is where most of the weight of the host's edge state has gone, so the dopant's own states may lie in the gap beyond it. Where the dopant splits degenerate states, an edge or valley is the mean of those that fold onto one k-point of the cell. Changes are from the same cell with no dopant, and an edge's own shift is against the mean potential at the cores of the host's atoms beyond the dopant's neighbours. A share on an atom is that of the weight within all the atoms' spheres. Carriers count as free where over half of their orbital (or 35%, if that gives a whole number of them) lies on the host's few states nearest the edge, or nearly all on its nearest dozen, and the edge itself holds some. Two filled orbitals that share one such state evenly count as one. The plane waves reach 330 eV, with the PAW files Cl_GW, Mo_sv and S_GW. The array folds host states near the conduction edge onto each other, and the dopant's self-consistent potential mixes them. The scattering potential is the root-mean-square matrix element between those that first become nearly level, about 0.01 eV from the edge and 0.79 Å⁻¹ apart, times the cell's volume. Where a second band is nearly level at the same wavevector, the mean includes the element with it too, which may be zero by symmetry. In the Born approximation the rate of scattering between them goes as its square. It isn't a mobility, and says nothing of scattering between other states. It's left out where the dopant mixes them strongly with further levels. Levels are from the doped cell's valence edge, and their ranges are over the k-points that were run. The dopant's own are the states with over a quarter of their weight on it, within the energies that were looked at. For these levels, an edge that isn't well defined is taken as the undoped cell's, aligned by the potential at the cores, or, in a cell with no free carriers or partly filled band, as its lowest empty level, if that is higher.", "known_error": "Which of a dopant's carriers are bound, and its own levels, weren't checked against measurements, and one dopant in a cell can't be a mixture of charge states. Mo on 6.25% of In₂O₃'s In sites has no free electrons here in HSE06, though measured Mo-doped films have 2 to 5×10²⁰ cm⁻³. In our tests on F in ZnO and Al in Si, a cutoff of 620 eV with finer grids moved the meta-GGAs' change of gap, Fermi level and mass by at most 1%. For Al in 54 atoms of Si, a finer k-mesh moved HSE06's by 3%, 1% and under 1%. The array's shape matters. For 147 dopants in two shapes of cell, scaled to one concentration, r²SCAN's change of gap differed by a median of 0.012 eV (28% of it), and for one in ten by over 0.04 eV, or more than its own size. ", "r²SCAN, a meta-GGA": {"k_mesh": "3×3×3, through Γ", "spin": "It was started with a moment, and the array's moments are all parallel. An edge's level is the two spins' mean.", "outcome": "It gives no free carriers.", "moment_bohr_magnetons": {"cell": 1.0, "in_the_dopant's_sphere": 0.07, "in_its_neighbours'": 0.83}, "undoped_gap_eV": 1.03, "gap_change_eV": -0.008, "conduction_edge": {"shift_eV": -0.016, "weight_kept_percent": 85, "on_the_dopant_percent": 1.6, "split_in_the_majority_spin_between": [{"shift_eV": -0.032, "weight_percent": 51}, {"shift_eV": 0.015, "weight_percent": 34}], "minority_spin_over_majority_eV": -0.005}, "valence_edge": {"shift_eV": -0.008, "weight_kept_percent": 99, "on_the_dopant_percent": 0.1, "minority_spin_over_majority_eV": 0.01}, "gap_between_the_cell's_filled_and_empty_bands_at_the_k_points_run_eV": 0.337, "next_valleys": [{"band": "conduction", "at": "K", "from_the_edge_when_undoped_eV": 0.064, "change_eV": 0.001}], "scattering_potential_for_electrons_eV_ang3": 45.0, "impurity_bands_in_the_gap": [{"spin": "majority", "mean_eV": 0.64, "range_eV": [0.62, 0.66], "filled_percent": 100, "on_the_dopant_percent": 9, "on_its_neighbours_percent": 62, "can_hold_electrons": 1}], "energies_looked_at_eV": [-1.1, 1.8], "notes": ["The cell's own gap is narrower than that between these edges, since other states lie between them."]}, "TASK, a meta-GGA made for band gaps": {"k_mesh": "3×3×3, through Γ", "spin": "It was started with a moment, and the array's moments are all parallel. An edge's level is the two spins' mean.", "outcome": "It gives no free carriers.", "moment_bohr_magnetons": {"cell": 1.0, "in_the_dopant's_sphere": 0.07, "in_its_neighbours'": 0.95}, "undoped_gap_eV": 1.226, "conduction_edge": {"note": "It isn't well defined, since the dopant spreads its weight over levels that lie well apart.", "split_in_the_majority_spin_between": [{"shift_eV": -0.077, "weight_percent": 21}, {"shift_eV": -0.003, "weight_percent": 63}, {"shift_eV": 0.145, "weight_percent": 8}]}, "valence_edge": {"shift_eV": -0.008, "weight_kept_percent": 99, "on_the_dopant_percent": 0.1, "minority_spin_over_majority_eV": 0.012}, "gap_between_the_cell's_filled_and_empty_bands_at_the_k_points_run_eV": 0.359, "next_valleys": [{"band": "conduction", "at": "K", "from_the_edge_when_undoped_eV": -0.072, "change_eV": null}], "impurity_bands_in_the_gap": [{"spin": "majority", "mean_eV": 0.74, "range_eV": [0.72, 0.76], "filled_percent": 100, "on_the_dopant_percent": 9, "on_its_neighbours_percent": 62, "can_hold_electrons": 1}, {"spin": "majority", "mean_eV": 1.18, "range_eV": [1.12, 1.24], "filled_percent": 0, "on_the_dopant_percent": 4, "on_its_neighbours_percent": 44, "can_hold_electrons": 1}], "energies_looked_at_eV": [-1.2, 1.9], "notes": ["In this method the undoped conduction band has another state 0.07 eV further into the gap than the edge that is followed, and so a narrower gap than is given."]}, "LAK, a meta-GGA made for gaps and bonding": {"k_mesh": "3×3×3, through Γ", "spin": "It was started with a moment, and the array's moments are all parallel. An edge's level is the two spins' mean.", "outcome": "It gives no free carriers.", "moment_bohr_magnetons": {"cell": 1.0, "in_the_dopant's_sphere": 0.07, "in_its_neighbours'": 0.96}, "undoped_gap_eV": 1.08, "gap_change_eV": -0.007, "conduction_edge": {"shift_eV": -0.015, "weight_kept_percent": 86, "on_the_dopant_percent": 1.4, "split_in_the_majority_spin_between": [{"shift_eV": -0.033, "weight_percent": 49}, {"shift_eV": 0.01, "weight_percent": 37}], "minority_spin_over_majority_eV": -0.001}, "valence_edge": {"shift_eV": -0.008, "weight_kept_percent": 99, "on_the_dopant_percent": 0.1, "minority_spin_over_majority_eV": 0.012}, "gap_between_the_cell's_filled_and_empty_bands_at_the_k_points_run_eV": 0.462, "next_valleys": [{"band": "conduction", "at": "K", "from_the_edge_when_undoped_eV": 0.038, "change_eV": 0.003}], "scattering_potential_for_electrons_eV_ang3": 42.0, "impurity_bands_in_the_gap": [{"spin": "majority", "mean_eV": 0.57, "range_eV": [0.55, 0.59], "filled_percent": 100, "on_the_dopant_percent": 9, "on_its_neighbours_percent": 63, "can_hold_electrons": 1}], "energies_looked_at_eV": [-1.1, 1.8], "notes": ["The cell's own gap is narrower than that between these edges, since other states lie between them."]}, "no_result": {"HSE06": "It wasn't run in this cell."}, "agreement": "The methods agree on the number of free carriers. At the undoped lattice the gap changes by no more than 0.01 eV in r²SCAN and LAK."}, "run_times": ["PBEsol relaxation of a doped cell in VASP, 6 runs (72 atoms): 401 to 1,626 s each on 8 vCPUs (AMD EPYC, Intel Xeon).", "r²SCAN+rVV10 relaxation of a doped cell in VASP, 5 runs (72 to 150 atoms): 752 to 10,086 s each on 32 vCPUs (AMD EPYC, Intel Xeon).", "r²SCAN bands of the doped cell in VASP (150 atoms): 7,272 s on 32 vCPUs (AMD EPYC).", "r²SCAN bands of the undoped cell in VASP (150 atoms): 2,650 s on 32 vCPUs (AMD EPYC).", "TASK bands of the doped cell in VASP (150 atoms): 10,065 s on 32 vCPUs (Intel Xeon).", "TASK bands of the undoped cell in VASP (150 atoms): 2,311 s on 32 vCPUs (Intel Xeon).", "LAK bands of the doped cell in VASP (150 atoms): 8,389 s on 32 vCPUs (AMD EPYC).", "LAK bands of the undoped cell in VASP (150 atoms): 1,501 s on 32 vCPUs (Intel Xeon).", "r²SCAN+rVV10 stress of the doped cell in VASP (150 atoms): 13,301 s on 32 vCPUs (AMD EPYC).", "r²SCAN+rVV10 stress of the undoped cell in VASP (150 atoms): 3,238 s on 32 vCPUs (AMD EPYC)."]}